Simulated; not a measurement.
{"formula": "NaH3Se2O6", "space_group": "P2_1/c", "property": "the gap in a hybrid whose exact exchange follows the crystal's screening at every distance", "method": {"name": "a range-separated dielectric-dependent hybrid, starting from the crystal as relaxed in r²SCAN", "program": "dft", "run_in": "DD-RSH-CAM with spin–orbit coupling", "in_general": "DD-RSH-CAM (Chen et al., 2018, Phys. Rev. Materials 2, 073803) has full exact exchange at short range, and at long range a share 1/ε∞, by r²SCAN. Elements beyond Ni bring spin–orbit coupling, except beside some lanthanides. Zero-point motion is omitted. On 37 semiconductors without O or Cu, at measured cells, its mean error was 0.16 eV, and plain HSE06's 0.22. Many oxides' gaps are 0.5 to 1 eV too wide. The DFT code gives the permittivity, the screening and the levels. Our own scripts fit the range, and find the band edges, taking levels between the k-mesh's points from a like hybrid of shorter range.", "caveats": ["In the real crystal, each H lies in one of two places at random. Here a third of them lie midway between those places, and the rest in one of them."]}, "notes": ["The DFT code calculated the crystal as relaxed in r²SCAN, with no atom moved, and made its orbitals self-consistent in the dielectric-dependent hybrid DD-RSH-CAM. Here its share of exact exchange falls from 100% at short range to 35.9% at long range, and the rest is PBE's. The share is half way down when two electrons are 0.36 Å apart."], "structure": {"cell": {"a": 5.804, "b": 4.853, "c": 11.564, "beta": 118.19}, "sites": [["Na", "2a", 0, 0, 0], ["H", "2b", 0.5, 0, 0], ["H", "4e", 0.2774, 0.0424, 0.6653], ["Se", "4e", 0.3274, 0.6195, 0.832], ["O", "4e", 0.1463, 0.7089, 0.1936], ["O", "4e", 0.332, 0.6741, 0.4531], ["O", "4e", 0.3519, 0.2099, 0.6415]], "relaxed_in": "r²SCAN", "starting_structure": "a calculated one from the Materials Cloud three-dimensional crystals database, as copied in the data set Massive Atomic Diversity"}, "values": {"band_gap_by_DD-RSH-CAM_in_eV": 8.08, "excess_of_the_least_direct_gap_over_the_band_gap_by_DD-RSH-CAM_in_eV": 0.17, "electronic_permittivity_by_r²SCAN": 2.79, "inverse_range_of_the_screening_in_Å⁻¹": 1.32}, "notes_on_the_results": {"notes": ["The share at long range is the inverse of the electronic permittivity, which by perturbation theory in r²SCAN is 2.79, the mean of the principal values 2.69, 2.75 and 2.92.", "The inverse range, μ = 1.32 Å⁻¹, is fitted to the screening, as calculated at 1198 wavevectors in the random-phase approximation on r²SCAN's bands.", "Band gap in DD-RSH-CAM, with spin–orbit coupling: 8.08 eV, indirect, from the zone-boundary point k = (0, 0.5, 0.5) to a point near k = (0.5, 0.2, 0). The least direct gap is 8.25 eV, at a point near k = (0.5, 0.24, 0). Without the coupling the band gap is 8.09 eV. Here k is in the reciprocal axes of the conventional cell."]}, "run_times": {"this_calculation": ["r²SCAN DFPT permittivity and Born charges with their ground state (24 atoms, 36 k-points, further k-points of its own for the field's response): 28 s on 16 vCPUs (Intel Xeon).", "RPA@r²SCAN dielectric matrix at one q-point with its ground state (24 atoms, 2 k-points, 1,198 empty bands, 150 eV screening cutoff): 51 s on 16 vCPUs (Intel Xeon).", "DD-RSH-CAM single point (24 atoms, 16 k-points): 55 s on 16 vCPUs (Intel Xeon).", "DD-RSH-CAM's screened stand-in single point with band energies (24 atoms, 16 k-points, bands at 6 k-points): 55 s on 16 vCPUs (AMD EPYC).", "r²SCAN+SOC single point with band energies (24 atoms, 24 k-points, with a search for the band edges over many further k-points): 9 s on 16 vCPUs (AMD EPYC).", "DD-RSH-CAM+SOC single point (24 atoms, 16 k-points): 14 min on 16 vCPUs (Intel Xeon).", "DD-RSH-CAM's screened stand-in+SOC single point with band energies (24 atoms, 16 k-points, bands at 3 k-points): 3.9 min on 32 vCPUs (AMD EPYC).", "Together these used 6.7 vCPU-hours."]}}